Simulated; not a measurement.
{"formula": "CaLu2O4", "space_group": "Cmcm", "property": "electric field gradients and quadrupole couplings", "method": {"name": "r²SCAN", "program": "dft", "known_error": "In our tests on 74 crystals, 83 quadrupole couplings of various elements lay typically 10% from the measured ones, and within 25% four times in five, though small ones can be far off."}, "notes": ["The gradients are for atoms at rest. Vzz is the tensor's principal value of largest size. A coupling is the size of eQVzz/h, for the isotope's tabulated quadrupole moment Q (Stone, IAEA, INDC(NDS)-0833, 2021). A site's number counts its element's sites in the structure's order.", "Spin–orbit coupling is left out, which can move the gradients at and beside Lu. In our tests it moved some heavy elements' by next to nothing, and Bi's in Bi₂Se₃ by over half.", "The remaining notes are on the crystal's structure and ground state.", "The gap in r²SCAN is typically 20 to 30% too narrow, by our tests."], "values": {"sites": {"Ca": {"Vzz_1e21_V_per_m2": 3.72, "asymmetry": 0.48, "isotope": "43Ca", "quadrupole_coupling_size_MHz": 3.67, "highest_NQR_line_MHz": 0.767}, "Lu": {"Vzz_1e21_V_per_m2": -13.9, "asymmetry": 0.7, "isotope": "175Lu", "quadrupole_coupling_size_MHz": 1170, "highest_NQR_line_MHz": 238}, "O1": {"Vzz_1e21_V_per_m2": 0.84, "asymmetry": 0.35, "Vzz_axis": "along a", "isotope": "17O", "quadrupole_coupling_size_MHz": 0.521, "highest_NQR_line_MHz": 0.153}, "O2": {"Vzz_1e21_V_per_m2": 0.86, "asymmetry": 0.32, "Vzz_axis": "along b", "isotope": "17O", "quadrupole_coupling_size_MHz": 0.53, "highest_NQR_line_MHz": 0.156}, "O3": {"Vzz_1e21_V_per_m2": -1.51, "asymmetry": 0.16, "Vzz_axis": "towards a neighbouring Lu", "isotope": "17O", "quadrupole_coupling_size_MHz": 0.935, "highest_NQR_line_MHz": 0.279}}}, "structure": {"cell": {"a": 3.231, "b": 10.742, "c": 10.746}, "sites": [["Ca", "4c", 0, 0.1129, 0.25], ["Lu", "8f", 0, 0.3675, 0.074], ["O", "4a", 0, 0, 0], ["O", "4c", 0, 0.4622, 0.25], ["O", "8f", 0, 0.267, 0.6127]], "relaxed_in": "r²SCAN", "starting_structure": "a guess, made by putting other elements into a known structure and scaling its cell"}, "ground_state": {"method": "r²SCAN", "program": "dft", "energy_above_hull_meV_per_atom": 44, "magnetic_order": "none"}, "notes_on_the_results": {"notes": ["By Löwdin's projections, O1's p orbital along the axis of Vzz holds 1.66 electrons, and the two across it 1.68 each on average; O2's p orbital along the axis of Vzz holds 1.66 electrons, and the two across it 1.68 each on average; O3's p orbital along the axis of Vzz holds 1.69 electrons, and the two across it 1.66 each on average. These counts move charge from anions to cations, so they compare only between sites with like neighbours, and to about 0.03 electron. In our tests an imbalance of under 0.2 electron followed the gradient poorly.", "The remaining notes are on the crystal's structure and ground state.", "Another structure of this formula, a measured one (COD 2002246) in space group Pnma, lies 12 meV per atom below the crystal."]}, "run_times": {"this_property": ["r²SCAN single point with electric field gradients (14 atoms, 192 k-points): 20 s on 4 vCPUs (AMD EPYC).", "r²SCAN single point (14 atoms, 192 k-points): 26 s on 4 vCPUs (AMD EPYC).", "Together these used 3.1 vCPU-minutes."]}}